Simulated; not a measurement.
{"formula": "Li2InNpO6", "space_group": "R3", "property": "spin–orbit splittings at the band edges", "method": {"name": "r²SCAN with spin–orbit coupling", "program": "dft", "known_error": "In our tests on 11 semiconductors with no atom heavier than tellurium, r²SCAN's split-off energies were typically 5% under the measured ones (in Carrier and Wei, arXiv:cond-mat/0403409), while its gaps are usually too narrow, and its spin splittings have had only one test against measurement (Sakano et al., arXiv:1205.3005)."}, "notes": ["The bands, and so the gap, were made self-consistent with spin–orbit coupling, with no atom moved.", "Coordinates of k are in the reciprocal axes of the conventional cell.", "The remaining notes are on the crystal's structure and ground state.", "Where empty 5f levels set the gap, that in r²SCAN can be far narrower than a hybrid functional's, and we haven't tested it against measurement.", "With spin–orbit coupling a gap in r²SCAN is usually too narrow, so it needn't be nearer the real one than the gap without."], "caution": "Some of these results are doubtful; see the notes after them.", "structure": {"cell": {"a": 5.287, "c": 14.378}, "sites": [["Li", "3a", 0, 0, 0], ["Li", "3a", 0, 0, 0.487], ["In", "3a", 0, 0, 0.2109], ["Np", "3a", 0, 0, 0.7066], ["O", "9b", 0.0267, 0.3346, 0.7814], ["O", "9b", 0.0342, 0.6735, 0.2883]], "relaxed_in": "r²SCAN", "starting_structure": "a calculated one from the Alexandria database"}, "values": {"r²SCAN_gap_without_the_coupling_eV": 1.16, "r²SCAN_gap_with_the_coupling_eV": 0.94, "valence_top_at": "near k = (0.45, −0.04, 0.56)", "conduction_bottom_at": "near k = (0.33, −0.23, 1.31)", "valence_spin_splitting_meV": 28, "valence_spin_splitting_coefficient_α_eV_Å": 0.14, "conduction_spin_splitting_meV": 25}, "ground_state": {"method": "r²SCAN", "program": "dft", "energy_above_hull_meV_per_atom": 77, "magnetic_order": "none"}, "notes_on_the_results": {"notes": ["r²SCAN's gap with the coupling, 0.94 eV, is well under HSE06's with spin–orbit coupling, 2.54, which can make the spin splittings many times too large.", "Without the coupling, neither edge is a threefold level that lies clear of the other bands, so no split-off energy is given.", "Spins at the valence edge: the band's two branches lie 28 meV apart. The edge lies 0.109 Å⁻¹ from the zone-boundary point k = (0.5, 0, 0.5), where time reversal makes them meet, and 7.5 meV higher than the band there. Near that point they part by 2αk, with a linear coefficient α of 0.14 eV Å roughly along [1 1 0] and next to nothing across it. The spins keep mostly to one axis, roughly along [1 3 0]. Their component along it makes up 95% of their squared length, with each direction of k weighted by its splitting squared. The points that are equivalent to it, or nearly, have other axes, and over them all the share is 42%. Rashba's pattern makes up 30% of the spins' squared length, with the same weights.", "Spins at the conduction edge: the band's two branches lie 25 meV apart. The edge is a valley away from the k-points at which time reversal makes them meet, so it has no linear coefficient. Of such points the band comes nearest to the edge at the zone-boundary point k = (0, 0.5, 1), 11 meV higher, near which its branches part by 2αk, with α of 0.06 eV Å roughly along [3 2 0], under 0.05 along [1 −3 2], and next to nothing at right angles to both."]}, "run_times": {"this_property": ["r²SCAN+SOC single point with band energies (10 atoms, 98 k-points, with a search for the band edges over many further k-points): 63 s on 16 vCPUs (Intel Xeon)."]}}